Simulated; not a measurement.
{"formula": "Ca3B2N4", "space_group": "C2/m", "property": "band gap", "method": {"name": "HSE06, without phonons or spin–orbit coupling, but for the values that name the coupling", "program": "dft", "known_error": "In our tests on 150 semiconductors to which it gave 1 to 4 eV, HSE06 missed the measured gap by 0.3 eV on average, and was up to about 1 eV too narrow in ionic ones."}, "notes": ["Coordinates of k are in the reciprocal axes of the conventional cell."], "caution": "The crystal's structure or ground state is in some doubt; see the notes after the results.", "structure": {"cell": {"a": 11.2, "b": 3.624, "c": 8.058, "beta": 130.3}, "sites": [["Ca", "2a", 0, 0, 0], ["Ca", "4i", 0.3951, 0, 0.5615], ["B", "4i", 0.1906, 0, 0.7713], ["N", "4i", 0.0674, 0, 0.761], ["N", "4i", 0.2961, 0, 0.74]], "relaxed_in": "r²SCAN", "starting_structure": "a calculated one from the Alexandria database"}, "values": {"band_gap_eV": 3.91, "gap_type": "indirect", "valence_top_at": "zone-boundary point k = (1, 0, −0.5)", "conduction_bottom_at": "zone-boundary point k = (0.5, 0.5, 0)", "least_direct_gap_eV": 4.39, "least_direct_gap_at": "Γ", "band_gap_with_spin_orbit_eV": 3.91}, "ground_state": {"method": "r²SCAN", "program": "dft", "energy_above_hull_meV_per_atom": 90, "band_gap_eV": 3.1, "magnetic_order": "none"}, "notes_on_the_results": {"notes": ["Spin–orbit coupling doesn't change the gap in r²SCAN on this structure, and so is taken not to change HSE06's.", "The remaining notes are on the crystal's structure and ground state.", "The crystal lies 90 meV per atom above another structure of this formula, one from the Materials Project in space group Cmce."]}, "run_times": {"this_property": ["HSE06 single point with band energies (9 atoms, 45 k-points, bands at 6 k-points): 9 s on 16 vCPUs (AMD EPYC).", "r²SCAN+SOC single point with band energies (9 atoms, 81 k-points, with a search for the band edges over many further k-points): 9 s on 16 vCPUs (AMD EPYC).", "Together these used 4.8 vCPU-minutes.", "Of these, the runs added for a study of the band edges with spin–orbit coupling (methods run: r²SCAN+SOC) used 2.4 vCPU-minutes.", "A calculation may also rest on runs that weren't added for it."]}}